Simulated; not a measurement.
{"formula": "AgPtAsS2", "space_group": "Cmc2_1", "property": "surface energy and band edges", "of": {"face": "(0 0 1)", "terminations": ["S, with S at 0.16 Å and AgPt at 0.79 Å beneath it as cut", "As, with AgPt at 0.61 Å beneath it as cut"]}, "method": {"name": "r²SCAN on a slab, with HSE06 for the band edges that are marked so", "program": "dft", "known_error": "In our tests on ten faces, ionisation energies were on average 0.4 eV off in HSE06 and 0.8 in r²SCAN, and up to 1.1 and 1.7 too low (MgO), and seven faces' affinities 0.3 and 0.4 eV off on average, and up to 0.9 and 1.2; the surface energy is untested."}, "notes": ["The band edges given are the crystal's own.", "The surface stress is rough: in our test on one face of a metal, it went from 0.8 to 1.9 N/m with the mesh and the thickness.", "The cut breaks 3.1 Ag–S (2.54 Å), 3.1 Pt–As (2.47 Å) and 3.1 Pt–S (2.39 Å) bonds per nm², for the two new faces together.", "The slab's two sides differ, so its energy and stress are their means, and any pair of numbers is in the order of the terminations.", "The slab is bare and stoichiometric. A learned potential (PET-OMat) chose its cut and starting positions, from which r²SCAN relaxed it, with its middle held. A reconstruction may have been missed.", "The values leave out spin–orbit coupling.", "The remaining notes are on the crystal's structure and ground state.", "r²SCAN puts Cu's and Ag's filled d levels too high, so such a compound's gap is typically 0.6 to 1.1 eV too narrow, and can close."], "caution": "Some of these results are doubtful; see the notes after them.", "structure": {"cell": {"a": 3.789, "b": 17.255, "c": 5.93}, "sites": [["Ag", "4a", 0, 0.0373, 0], ["Pt", "4a", 0, 0.316, 0.0099], ["As", "4a", 0, 0.2676, 0.4019], ["S", "4a", 0, 0.0989, 0.6107], ["S", "4a", 0, 0.3695, 0.6374]], "relaxed_in": "r²SCAN", "starting_structure": "a calculated one, made by putting other elements into a structure from the Materials Project or the Crystallography Open Database and relaxing it with the learned potential PET-OMat", "slab": {"atoms": 40, "thickness_A": 23.7, "surface_cell": {"a": 3.79, "b": 8.83, "gamma": 102.4}}}, "values": {"mean_surface_energy_J_per_m2": 0.73, "ionisation_energy_eV": [5.8, 4.99], "electron_affinity_eV": [5.56, 4.75], "ionisation_energy_hse06_eV": [6.12, 5.27], "electron_affinity_hse06_eV": [5.41, 4.56], "work_function_eV": [5.88, 5.07], "mean_tensile_surface_stress_averaged_over_directions_N_per_m": 1.1, "outer_atoms_move_out_from_slab_middle_A": [{"S": 0.16}, {"As": -0.01}]}, "ground_state": {"method": "r²SCAN", "program": "dft", "energy_above_hull_meV_per_atom": 0, "magnetic_order": "none"}, "notes_on_the_results": {"notes": ["The slab has no gap, because its faces have states of their own or charge passes between them. Moments or a larger reconstruction could open a gap and lower the energy.", "HSE06 was run on a mesh that is coarse for a slab with no gap, so its band edges are less sure."]}, "run_times": {"this_property": ["The learned potential PET-OMat, first guess at the structure, which DFT may not use (10 atoms): 9 s on 4 vCPUs (AMD EPYC).", "The learned potential PET-OMat, screening and relaxations of candidate slabs, 3 runs (at most 128 atoms): from 77 s (1 face) to 6.0 min (13 faces) on 16 vCPUs (AMD EPYC), summing to 8.6 min.", "r²SCAN relaxation in a fixed cell (20 atoms, 24 k-points, cell with vacuum, 5 steps): 50 s on 4 vCPUs (Intel Xeon 6975P-C).", "r²SCAN single point, 2 runs: 15 s (10 atoms, 160 k-points) and 30 s (20 atoms, 40 k-points, cell with vacuum) on 4 vCPUs.", "r²SCAN relaxation in a fixed cell, 6 runs (cell with vacuum): from 32 s (30 atoms, 24 k-points, 5 steps) to 2.6 min (30 atoms, 50 k-points, 6 steps) on 16 vCPUs, summing to 8.0 min.", "r²SCAN single point, 10 runs: from 8 s (10 atoms, 180 k-points) to 3.5 min (40 atoms, 105 k-points, cell with vacuum) on 16 vCPUs, summing to 10 min.", "r²SCAN single point, 3 runs: from 25 s (20 atoms, 15 k-points, cell with vacuum) to 37 s (60 atoms, 3 k-points, cell with vacuum) on 4 vCPUs (Intel Xeon), summing to 90 s.", "r²SCAN single point with band energies, 2 runs (cell with vacuum): 78 s (30 atoms, 40 k-points, bands at 33 k-points) and 3.9 min (90 atoms, 10 k-points, bands at 18 k-points) on 16 vCPUs (Intel Xeon).", "r²SCAN single point with band energies (10 atoms, 135 k-points, bands at 1 k-point): 14 s on 4 vCPUs (Intel Xeon).", "HSE06 single point with band energies (10 atoms, 135 k-points, bands at 6 k-points): 49 s on 16 vCPUs (Intel Xeon).", "HSE06 single point (10 atoms, 135 k-points): 2.5 min on 16 vCPUs (AMD EPYC).", "HSE06 single point, 3 runs (cell with vacuum): from 32 s (20 atoms, 15 k-points) to 4.0 min (30 atoms, 18 k-points) on 16 vCPUs (Intel Xeon), summing to 7.1 min.", "Together these used 12 vCPU-hours.", "These runs were for 3 cuts of its faces together."]}}